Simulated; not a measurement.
{"formula": "Na2TlSbBr6", "space_group": "R3", "property": "band gap", "method": {"name": "HSE06, without phonons or spin–orbit coupling, but for the values that name the coupling", "program": "dft", "known_error": "In our tests on ten halides of Tl or Pb, HSE06 without spin–orbit coupling missed the measured gap by 0.3 eV on average, either way."}, "notes": ["HSE06's band edges were sought on its k-mesh, at points where the ground state's bands lie at or near their edges, and where its own levels pointed to a narrower gap. So a place that symmetry doesn't fix is usually taken from those bands, and is only rough.", "The change that spin–orbit coupling makes to the gap is from HSE06 made self-consistent with it.", "In our tests on five halides of Tl or Pb, HSE06's gap with the coupling was 0.4 to 1.0 eV narrower than the measured one.", "Coordinates of k are in the reciprocal axes of the conventional cell."], "values": {"band_gap_eV": 3.23, "gap_type": "indirect", "valence_top_at": "Γ", "conduction_bottom_at": "near k = (0.31, −0.26, 0.46)", "least_direct_gap_eV": 3.3, "least_direct_gap_at": "Γ", "band_gap_with_spin_orbit_eV": 2.84, "gap_type_with_spin_orbit": "indirect, but nearly direct", "least_direct_gap_with_spin_orbit_eV": 2.86}, "structure": {"cell": {"a": 7.452, "c": 20.242}, "sites": [["Na", "3a", 0, 0, 0], ["Na", "3a", 0, 0, 0.4799], ["Tl", "3a", 0, 0, 0.1918], ["Sb", "3a", 0, 0, 0.672], ["Br", "9b", 0.0012, 0.3439, 0.4134], ["Br", "9b", 0.0198, 0.6112, 0.2523]], "relaxed_in": "r²SCAN+rVV10", "starting_structure": "a calculated one from the Alexandria database"}, "ground_state": {"method": "r²SCAN+rVV10", "program": "dft", "energy_above_hull_meV_per_atom": 38, "band_gap_eV": 2.81, "band_gap_with_spin_orbit_eV": 2.44, "magnetic_order": "none"}, "run_times": {"this_property": ["HSE06 single point with band energies, 2 runs (10 atoms): 18 s (16 k-points, bands at 3 k-points) and 68 s (3×3×3 k-mesh, bands at 4 k-points) on 16 vCPUs (Intel Xeon).", "HSE06+SOC single point with band energies (10 atoms, 16 k-points, bands at 3 k-points): 6.7 min on 16 vCPUs (Intel Xeon).", "Together these used 2.2 vCPU-hours."]}}